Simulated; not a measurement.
{"formula": "IrS2", "space_group": "Pnma", "property": "relaxed structure and ground state", "method": {"name": "revPBE", "program": "dft", "in_general": "The crystal is relaxed with density functional theory in a plane-wave PAW code, using revPBE, a GGA functional, with spin. DFT starts from a learned potential's guess (PET-MAD or PET-OMat) where that lies near the starting structure, and from the starting structure too where the guess goes far. A few collinear magnetic orders are tried wherever a moment survives, and the relaxation keeps the starting symmetry unless such an order lowers it. All this is at 0 K, for perfectly ordered crystals, without zero-point energy, spin–orbit coupling, a Hubbard U or long-range dispersion forces."}, "structure": {"cell": {"a": 20.155, "b": 3.622, "c": 5.712}, "sites": [["Ir", "4c", 0.0775, 0.25, 0.072], ["Ir", "4c", 0.3039, 0.25, 0.0587], ["S", "4c", 0.1241, 0.25, 0.4517], ["S", "4c", 0.2625, 0.25, 0.6806], ["S", "4c", 0.3597, 0.25, 0.4352], ["S", "4c", 0.4908, 0.25, 0.7196]], "relaxed_in": "revPBE", "starting_structure": "a measured one from the Crystallography Open Database", "before_relaxation": {"space_group": "Pnma", "cell": {"a": 19.791, "b": 3.567, "c": 5.624}, "sites": [["Ir", "4c", 0.0769, 0.25, 0.076], ["Ir", "4c", 0.3038, 0.25, 0.0599], ["S", "4c", 0.1247, 0.25, 0.4531], ["S", "4c", 0.2631, 0.25, 0.672], ["S", "4c", 0.3585, 0.25, 0.4388], ["S", "4c", 0.4908, 0.25, 0.727]]}}, "values": {"volume_Å3_per_atom": 17.37, "density_g_per_cm3": 8.17, "formation_energy_eV_per_atom": -0.314, "band_gap_eV": 0.48, "least_direct_gap_eV": 0.6, "magnetic_order": "none"}, "measured": ["Measured at an unlisted temperature: a = 19.791 Å, b = 3.567 Å and c = 5.624 Å (Jobic et al., Journal of Solid State Chemistry 89, 315, 1990; COD 1538595). The relaxed volume is 5.0% larger. In the measured cell, the relaxed fractional coordinates put every atom within 0.05 Å of its measured place. One S atom's nearest S in the measured crystal lies at 2.30 Å, and in the relaxed one those two lie 2.41 Å apart. Either the calculation or the measurement may be at fault, since published coordinates are often much less sure than the cell."], "notes_on_the_results": {"notes": ["Relaxed IrS₂: space group Pnma, 24 atoms in the primitive cell, 17.37 Å³ per atom, 8.17 g/cm³", "Neighbours: Ir1 has 6 S at 2.34 to 2.43 Å [IrS₆ octahedron, angles 80 to 101°]. Ir2 has 6 S at 2.32 to 2.43 Å [IrS₆ octahedron, angles 81 to 100°]. S1 has 3 Ir (1 at 2.36 and 2 at 2.40 Å). S2 has 3 Ir (1 at 2.32 and 2 at 2.36 Å) and 1 S at 2.41 Å. S3 has 3 Ir (2 at 2.34 and 1 at 2.43 Å) and 1 S at 2.41 Å. S4 has 3 Ir (1 at 2.41 and 2 at 2.43 Å). The shortest Ir–Ir distance is 3.62 Å.", "Formation energy: −0.314 eV per atom, from fcc Ir (space group Fm-3m) and orthorhombic S₈ (space group Fddd).", "Magnetism: no moments survive from a start with parallel spins.", "Band gap (revPBE): 0.48 eV, indirect, from a point near k = (0, 0.15, 0.17) to the zone-boundary point k = (0, 0.5, 0.5). The least direct gap is 0.60 eV, at a point near k = (0, 0, 0.1). Here k is in the reciprocal axes of the conventional cell."]}, "run_times": {"this_calculation": ["revPBE single point, 3 runs (24 atoms): from 29 s (120 k-points) to 42 s (24 k-points, spin-polarised) on 4 vCPUs (Intel Xeon), summing to 1.7 min.", "revPBE relaxation (24 atoms, 48 k-points, 8 steps): 44 s on 16 vCPUs (Intel Xeon).", "revPBE single point with band energies, 2 runs (24 atoms, 56 k-points): 8 s (bands at 32 k-points) and 12 s (bands at 82 k-points) on 16 vCPUs (AMD EPYC).", "revPBE single point with band energies (24 atoms, 56 k-points, bands at 7 k-points): 21 s on 4 vCPUs (Intel Xeon).", "Together these used 25 vCPU-minutes."]}}